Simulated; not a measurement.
{"material": "amorphous SiO₂/largely crystalline HfO₂ with an oxide layer of 75% Lu and 25% La", "family": "dipole layers between amorphous silica and largely crystalline hafnia", "design": {"dopant": "La", "codopant": "Lu", "share": 75}, "added_cations_1e14_per_cm2": {"La": 1.81, "Lu": 5.44}, "method": "Learned potentials made this structure. NEP89 quenched the two films, and PET-MAD relaxed them, and then, with every mass set to 25 u, melted the middle of the stack at 5000 K, held it at 3200 K for 4.5 ps, cooled it to 1400 K in 9 ps and then to 100 K, and relaxed it. r²SCAN at 500 eV (PAW, Γ point, dipole correction) then relaxed it for up to 12 steps, towards 0.12 eV/Å. Atoms tagged 0 stayed where the potentials put them, and those tagged 2 moved as one body. The undoped stacks' and crystalline oxides' values were calculated beforehand in the DFT code, with the same PAW files. A threshold shift is the vacuum step of a blank, which is the same stack with a layer of HfO₂, less this stack's.", "check_against_measurements": "This method missed its check: for six elements, differences between mean shifts were 0.32 V off, where 0.25 was allowed and predicting no change gives 0.44. That supports a large change's direction, and not its size. The other quantities are unchecked. No measured shift was compared for Lu.", "limits": "There is no silicon channel, gate metal or fixed charge, and the layer was put at the interface by hand. The potentials have no explicit long-range electrostatics. PET-MAD's energies favour large dipoles more than r²SCAN's do, so it probably exaggerates differences between layers. The slab's free faces can set its gap. The melt's height is fixed by an assumed volume for each oxide, which the added thickness mostly repeats.", "note": "This is one small glass. Its step scatters from glass to glass by 0.6 to 1.2 V, depending on the layer, so only the mean of many is a prediction. A state's shares are as the DFT code divides it among the atoms, and another division would give other shares.", "zero_of_the_shifts": "The blank only adds HfO₂ to HfO₂, which should shift nothing, yet its vacuum step lies 0.26 ± 0.05 V from that of the stack with no layer, for an unknown cause. So the zero of these shifts is unsure by about that much, and those from the blank were mostly more negative than the measured ones.", "threshold_shift_of_all_cells_V": {"mean": -0.294, "standard_error": 0.073, "cells": 128, "mean_from_the_stack_with_no_layer": -0.029}, "r2SCAN": {"vacuum_step_hafnia_less_silica_eV": 0.205, "slab_gap_eV": 3.742, "highest_filled_state_shares": {"O": 0.94, "Si": 0.0, "Hf": 0.04, "La": 0.0, "Lu": 0.02}, "lowest_empty_state_shares": {"O": 0.7, "Si": 0.23, "Hf": 0.01, "La": 0.03, "Lu": 0.03}, "threshold_shift_V": -1.6, "largest_force_left_eV_per_angstrom": 0.718, "dopants": {"La": {"effective_coordination_number": 3.13, "oxygen_bond_angstrom": 2.255, "share_of_its_oxygens_on_Si": 0.25, "share_of_its_oxygens_on_Hf": 0.62}, "Lu": {"effective_coordination_number": 4.77, "oxygen_bond_angstrom": 2.189, "share_of_its_oxygens_on_Si": 0.58, "share_of_its_oxygens_on_Hf": 0.5}}, "Si_O_Si_bridges": 41, "oxygens_on_one_Si": 14, "O_O_bonds": 0}, "structure_from_the_learned_potentials": {"cell_angstrom": [10.5, 10.5, 29.0], "elements": "O O Si O Si O O O O O Si Si O O O O O O O Si O O Si O O O O O Si O O O O Si O Si O Si O O Si O O O Si O O O Si O Si Si Si Si Si O O O O O O O O O Si Si Si Si O Si O Si O O O Hf O O O O O O O Hf Hf O O O O O Hf Hf O O O O O O Hf Hf O O Hf O Hf O O Hf Hf O Hf Hf O O Hf O Hf O O Hf O O O O O O Hf O Hf O O Hf O O O Hf O Hf Hf O O Hf Hf O O O O O O La La O Lu O Lu Lu Lu O Lu O O Lu O O", "tags": "11101100100001111100010011001010101110101001101101000000001100000111111121221212111222211121221111211111122112211222122221212222112211121122211211111111111111111111", "positions_angstrom": [[4.066, 1.018, 15.199], [10.217, 4.588, 9.375], [1.399, 0.702, 9.231], [2.556, 7.418, 8.575], [8.988, 0.519, 16.231], [7.437, 10.478, 16.118], [2.048, 0.667, 7.748], [3.734, 3.728, 5.815], [1.253, 9.636, 9.706], [0.396, 8.59, 7.531], [4.088, 7.032, 8.225], [5.14, 9.681, 6.696], [4.251, 5.845, 7.137], [5.144, 2.195, 10.887], [4.728, 8.49, 12.102], [9.638, 3.098, 13.042], [0.246, 7.216, 9.839], [1.154, 2.501, 14.465], [7.866, 5.01, 7.426], [4.957, 4.532, 6.499], [5.914, 10.472, 7.897], [8.31, 10.427, 9.144], [1.022, 4.642, 8.388], [4.654, 8.32, 7.435], [7.962, 1.931, 10.633], [6.537, 8.875, 10.155], [7.579, 8.41, 7.726], [7.849, 2.363, 8.165], [10.359, 1.812, 13.74], [9.134, 9.117, 5.654], [2.857, 3.487, 11.524], [1.551, 3.405, 7.476], [7.035, 4.484, 9.712], [1.189, 8.236, 8.879], [0.012, 0.517, 12.82], [10.25, 5.797, 10.496], [8.723, 4.684, 14.889], [7.139, 3.821, 8.245], [3.379, 6.055, 11.674], [9.204, 5.132, 5.283], [2.404, 4.981, 11.097], [6.347, 9.361, 5.62], [3.873, 10.435, 6.023], [2.217, 4.963, 9.451], [8.918, 5.664, 16.209], [7.524, 7.031, 5.539], [6.334, 6.44, 11.583], [10.371, 1.439, 9.28], [2.306, 0.413, 6.165], [2.545, 1.38, 10.144], [7.704, 5.474, 5.877], [7.001, 9.549, 8.721], [0.225, 5.644, 5.67], [2.143, 3.384, 5.935], [7.676, 8.526, 6.101], [5.615, 3.677, 7.716], [6.231, 4.824, 5.47], [2.024, 1.841, 5.431], [4.882, 6.967, 9.612], [2.533, 8.727, 15.089], [0.423, 7.21, 5.214], [0.58, 5.734, 7.264], [1.295, 9.807, 5.499], [1.266, 4.502, 5.106], [0.193, 8.676, 5.939], [5.505, 7.747, 10.922], [7.293, 5.219, 11.117], [8.719, 1.499, 9.251], [8.798, 5.839, 11.194], [6.631, 2.343, 11.556], [3.427, 1.239, 12.698], [3.515, 2.019, 11.304], [9.258, 6.916, 22.06], [0.716, 0.712, 20.208], [7.509, 9.669, 23.833], [5.761, 8.38, 23.454], [3.905, 0.498, 20.206], [2.263, 4.396, 21.87], [7.557, 5.775, 20.229], [4.013, 1.986, 23.892], [0.613, 5.583, 20.287], [7.792, 6.784, 16.202], [0.042, 3.11, 19.356], [9.265, 3.137, 23.458], [0.51, 0.552, 22.359], [5.767, 4.388, 21.873], [0.514, 1.986, 23.887], [2.24, 9.591, 17.625], [0.846, 8.237, 19.867], [9.03, 1.571, 17.458], [9.259, 8.381, 23.452], [9.16, 8.3, 19.799], [4.006, 9.67, 23.828], [7.51, 7.228, 23.88], [5.914, 1.525, 18.35], [5.054, 9.776, 17.782], [4.044, 5.87, 20.297], [7.973, 8.653, 13.371], [7.51, 5.797, 22.354], [6.951, 3.26, 17.946], [5.624, 4.675, 18.284], [9.356, 9.871, 18.778], [5.808, 6.616, 19.584], [9.438, 6.778, 18.638], [2.216, 9.734, 19.624], [4.008, 7.23, 23.88], [4.011, 4.426, 23.825], [3.953, 5.282, 17.157], [5.782, 10.233, 19.649], [0.506, 9.671, 23.824], [4.009, 5.799, 22.354], [5.587, 0.74, 16.458], [6.875, 8.405, 19.668], [7.515, 1.984, 23.894], [4.011, 0.552, 22.366], [0.512, 4.427, 23.821], [3.883, 8.382, 16.757], [5.764, 9.639, 21.875], [2.261, 6.919, 22.056], [5.765, 3.134, 23.46], [2.263, 1.666, 22.071], [7.523, 0.557, 20.28], [5.76, 6.912, 22.063], [3.569, 8.282, 19.729], [2.258, 9.642, 21.87], [9.263, 4.391, 21.87], [2.264, 3.138, 23.456], [5.764, 1.663, 22.078], [3.348, 2.854, 14.519], [5.26, 9.202, 15.279], [9.261, 1.667, 22.074], [7.512, 0.549, 22.367], [8.061, 3.089, 19.561], [2.548, 4.793, 18.534], [2.429, 6.999, 17.471], [2.26, 8.382, 23.449], [0.823, 5.315, 11.662], [9.325, 4.834, 19.503], [0.51, 5.801, 22.348], [7.515, 4.425, 23.828], [9.255, 9.642, 21.873], [9.322, 1.35, 19.453], [2.25, 6.649, 19.528], [0.511, 7.231, 23.875], [10.446, 6.21, 15.816], [7.008, 3.907, 12.076], [9.832, 9.674, 15.991], [5.022, 3.77, 13.855], [4.226, 6.514, 15.529], [8.573, 10.098, 12.071], [2.182, 3.024, 19.834], [5.084, 7.06, 17.807], [0.342, 4.639, 14.057], [9.152, 1.483, 14.877], [0.862, 8.257, 16.4], [4.238, 5.72, 13.595], [7.307, 8.515, 15.288], [8.65, 4.591, 17.474], [3.827, 9.801, 13.776], [6.894, 1.409, 12.836], [2.458, 4.729, 14.064], [7.501, 3.103, 14.23], [3.662, 3.502, 16.338], [6.606, 2.543, 16.05]]}, "structure_after_r2SCAN": {"cell_angstrom": [10.5, 10.5, 29.0], "elements": "O O Si O Si O O O O O Si Si O O O O O O O Si O O Si O O O O O Si O O O O Si O Si O Si O O Si O O O Si O O O Si O Si Si Si Si Si O O O O O O O O O Si Si Si Si O Si O Si O O O Hf O O O O O O O Hf Hf O O O O O Hf Hf O O O O O O Hf Hf O O Hf O Hf O O Hf Hf O Hf Hf O O Hf O Hf O O Hf O O O O O O Hf O Hf O O Hf O O O Hf O Hf Hf O O Hf Hf O O O O O O La La O Lu O Lu Lu Lu O Lu O O Lu O O", "tags": "11101100100001111100010011001010101110101001101101000000001100000111111121221212111222211121221111211111122112211222122221212222112211121122211211111111111111111111", "positions_angstrom": [[4.394, 1.054, 15.113], [10.242, 4.576, 9.389], [1.409, 0.704, 9.242], [2.556, 7.418, 8.575], [9.307, 0.343, 15.971], [7.801, 10.211, 15.778], [2.048, 0.667, 7.748], [3.734, 3.728, 5.815], [1.289, 9.632, 9.693], [0.396, 8.59, 7.531], [4.088, 7.032, 8.225], [5.14, 9.681, 6.696], [4.251, 5.845, 7.137], [5.204, 2.201, 10.822], [4.792, 8.43, 12.097], [9.906, 3.097, 12.939], [0.267, 7.21, 9.826], [1.422, 2.473, 14.338], [7.866, 5.01, 7.426], [4.957, 4.532, 6.499], [5.914, 10.472, 7.897], [8.32, 10.424, 9.071], [1.022, 4.642, 8.388], [4.654, 8.32, 7.435], [7.98, 1.875, 10.642], [6.544, 8.877, 10.146], [7.579, 8.41, 7.726], [7.849, 2.363, 8.165], [10.658, 1.785, 13.564], [9.134, 9.117, 5.654], [2.904, 3.485, 11.459], [1.551, 3.405, 7.476], [7.048, 4.51, 9.692], [1.189, 8.236, 8.879], [0.257, 0.488, 12.648], [10.3, 5.798, 10.495], [8.923, 4.857, 14.74], [7.139, 3.821, 8.245], [3.453, 6.075, 11.538], [9.204, 5.132, 5.283], [2.474, 4.98, 11.025], [6.347, 9.361, 5.62], [3.873, 10.435, 6.023], [2.253, 4.961, 9.395], [9.37, 5.7, 16.111], [7.524, 7.031, 5.539], [6.36, 6.395, 11.547], [10.387, 1.438, 9.254], [2.306, 0.413, 6.165], [2.598, 1.372, 10.11], [7.704, 5.474, 5.877], [7.001, 9.549, 8.721], [0.225, 5.644, 5.67], [2.143, 3.384, 5.935], [7.676, 8.526, 6.101], [5.615, 3.677, 7.716], [6.231, 4.824, 5.47], [2.024, 1.841, 5.431], [4.942, 6.954, 9.569], [2.844, 8.558, 15.066], [0.423, 7.21, 5.214], [0.58, 5.734, 7.264], [1.295, 9.807, 5.499], [1.266, 4.502, 5.106], [0.193, 8.676, 5.939], [5.554, 7.725, 10.887], [7.367, 5.205, 11.096], [8.728, 1.475, 9.259], [8.849, 5.857, 11.179], [6.663, 2.325, 11.556], [3.536, 1.226, 12.639], [3.579, 2.015, 11.254], [9.992, 6.853, 21.817], [1.385, 0.695, 19.98], [8.242, 9.606, 23.59], [6.495, 8.317, 23.211], [4.568, 0.421, 19.99], [2.997, 4.333, 21.627], [8.338, 5.783, 19.958], [4.746, 1.923, 23.649], [1.331, 5.42, 20.039], [8.408, 6.927, 16.415], [0.686, 2.994, 18.967], [9.999, 3.074, 23.215], [1.244, 0.489, 22.116], [6.5, 4.325, 21.63], [1.248, 1.923, 23.644], [2.634, 9.565, 17.473], [1.524, 8.14, 19.779], [9.362, 1.393, 17.225], [9.993, 8.318, 23.209], [9.834, 8.18, 19.576], [4.74, 9.607, 23.585], [8.244, 7.166, 23.637], [6.491, 1.469, 18.156], [5.569, 9.779, 17.61], [4.824, 5.956, 20.053], [8.006, 8.345, 13.364], [8.244, 5.734, 22.111], [7.587, 3.123, 17.755], [6.33, 4.665, 17.984], [10.149, 9.722, 18.516], [6.562, 6.548, 19.226], [10.298, 6.732, 18.366], [2.809, 9.684, 19.471], [4.741, 7.168, 23.637], [4.744, 4.363, 23.583], [4.627, 5.267, 16.913], [6.448, 10.2, 19.407], [1.24, 9.608, 23.581], [4.743, 5.736, 22.111], [6.042, 0.686, 16.219], [7.562, 8.359, 19.359], [8.248, 1.921, 23.652], [4.745, 0.489, 22.123], [1.246, 4.364, 23.578], [4.241, 8.428, 16.759], [6.498, 9.576, 21.632], [2.995, 6.856, 21.813], [6.499, 3.071, 23.217], [2.997, 1.603, 21.829], [8.245, 0.463, 20.014], [6.494, 6.85, 21.82], [4.165, 8.259, 19.263], [2.992, 9.579, 21.627], [9.997, 4.328, 21.627], [2.997, 3.075, 23.213], [6.497, 1.6, 21.836], [3.613, 2.837, 14.4], [5.457, 9.269, 15.177], [9.995, 1.604, 21.831], [8.246, 0.486, 22.124], [8.739, 3.002, 19.348], [3.389, 4.715, 18.419], [3.018, 6.84, 17.27], [2.993, 8.32, 23.206], [0.913, 5.33, 11.63], [10.035, 4.73, 19.25], [1.243, 5.738, 22.105], [8.249, 4.362, 23.585], [9.988, 9.579, 21.63], [9.979, 1.241, 19.157], [2.952, 6.556, 19.346], [1.245, 7.168, 23.633], [10.892, 6.124, 15.627], [7.186, 3.876, 12.027], [10.385, 9.716, 15.724], [5.141, 3.732, 13.508], [5.081, 6.51, 15.211], [8.636, 10.068, 12.472], [2.814, 2.932, 19.596], [5.729, 7.086, 17.503], [0.647, 4.666, 13.958], [9.385, 1.391, 14.632], [1.154, 8.177, 16.437], [4.47, 5.732, 13.388], [7.18, 8.014, 15.229], [9.26, 4.518, 17.277], [3.945, 9.763, 13.763], [6.925, 1.427, 12.86], [2.734, 4.763, 14.029], [7.909, 3.12, 14.073], [4.208, 3.533, 16.133], [7.055, 2.5, 15.862]]}, "run_times": ["melt and quench of 2 cells with the learned potential PET-MAD, 64 runs (164 atoms): 2,063 to 4,478 s each on 4 vCPUs (AMD EPYC, Intel Xeon).", "r²SCAN relaxation, 128 runs (164 atoms): 134 to 1,118 s each on 16 vCPUs (AMD EPYC, Intel Xeon).", "HSE06 single point, 4 runs (164 atoms): 460 to 933 s each on 16 vCPUs (AMD EPYC, Intel Xeon)."]}